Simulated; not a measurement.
{"formula": "Ca3Pd5Al2", "space_group": "P4/mbm", "property": "optical response and colour of a metal", "method": {"name": "r²SCAN", "program": "dft", "known_error": "In our tests on 21 metals, its reflectance near 633 nm missed the measured one by 4 percentage points in the median, but by 19 to 28 in copper, TiN and AuAl₂, and in an earlier test by 38 in VN."}, "notes": ["The spectrum is that of independent particles, without local fields or spin–orbit coupling. The free electrons' damping isn't calculated, but taken as 0.1 eV. The transitions between bands are smeared by 0.1 eV, and their lifetimes, which would smooth peaks and dips, are left out.", "A reflectance is a flat surface's at normal incidence, and the colour is that of its mirror reflection in daylight. They and ε are means over polarisations. The film is free-standing and has that mean ε, and the sunlight is AM1.5G. The sphere is far smaller than the wavelength, and a value for a range is a mean over photon energy.", "The lowest plasmon is taken as the first energy at which ε₁ rises through zero with an ε₂ under 2, or under 5 if that zero is sharp. The strongest peak of energy loss can lie far higher. Over 8 eV ε₁ often grazes zero, so the plasmon can be many eV wide, and another zero could have counted. Its energy hasn't been tested against measurement."], "values": {"unscreened_plasma_energy_of_free_electrons_eV": 5.24, "least_unscreened_plasma_energy_over_polarisations_eV": 4.34, "polarisation_of_plasmon_and_onset": "along c", "lowest_plasmon_eV": 8.94, "interband_onset_eV": null, "reflectance_percent": {"450 nm": 51, "550 nm": 70, "633 nm": 72, "650 nm": 73}, "permittivity_at_633_nm": {"ε1": -10, "ε2": 7.4}, "interband_ε2": {"0.5 eV": 70, "0.75 eV": 45, "1 eV": 32, "1.25 eV": 19, "1.5 eV": 11, "2 eV": 6.9, "3 eV": 4.0, "5 eV": 5.0}, "plasmonic_quality_−ε1/ε2_at_633_nm": 1.4, "colour_CIELAB": {"L*": 87, "a*": -4, "b*": 15, "C*": 15}, "sunlight_absorbed_by_an_opaque_piece_percent": 27, "daylight_through_a_10_nm_film_percent": 48, "width_of_hyperbolic_range_eV": 0.0, "absorption_of_a_small_sphere_in_water_um2_per_um3": {"400 to 700 nm": 42, "700 to 1350 nm": 3.7}, "mean_interband_ε2_from_800_to_2500_nm": 33}, "structure": {"cell": {"a": 10.395, "c": 3.594}, "sites": [["Ca", "2a", 0, 0, 0], ["Ca", "4g", 0.1765, 0.6765, 0], ["Pd", "2c", 0, 0.5, 0.5], ["Pd", "8j", 0.0693, 0.2231, 0.5], ["Al", "4g", 0.3801, 0.8801, 0]], "relaxed_in": "r²SCAN", "starting_structure": "a calculated one from the Alexandria database"}, "ground_state": {"method": "r²SCAN", "program": "dft", "energy_above_hull_meV_per_atom": 91, "magnetic_order": "none"}, "notes_on_the_results": {"notes": ["The free electrons' plasma energy is 5.24 eV (4.3 across c and 6.7 along c). The plasmon is given for light polarised along c, where the crystal conducts best. That polarisation's ε₁ first rises through zero at 3.77 eV, but with an ε₂ of 3.2 that is too damped to count as a plasmon. With such a loss a zero counts only if its width is under a fifth of its energy, and this one's width is 2.76 eV. The lowest zero that is sharp, or has little loss, is the plasmon at 8.94 eV.", "Up to 8 eV, the mean ε₂ of the transitions between bands has a local peak of 5.0 at 5.0 eV. For light polarised along c, the ε₂ of the transitions between bands is already over 1 at 0.3 eV, the lowest energy that is looked at, so no onset is given. A clear window, in which it stays under 1 just above the plasmon, is looked for only where the plasmon lies under 5 eV.", "At 633 nm, by axis, ε is −8.2 + 8.8i across c and −15 + 4.7i along c. Depending on the polarisation, it reflects 65% across c and 87% along c, a contrast of 22 points.", "Between 0.5 and 5 eV, a small sphere of it in water absorbs with its most prominent peak at 3.06 eV, where its cross-section for each volume is 75 μm² per μm³ and ε is −3.2 + 2.8i for the polarisation that absorbs most. The sphere's plasmon needs ε₁ near −3.5 and a small ε₂.", "From 6.16 eV to 6.52 eV, ε₁ is negative for one polarisation and positive for another, and that is the widest of several such stretches. But to count as hyperbolic it has to be larger in size than ε₂ in both, and no such range is 0.05 eV wide. Within that stretch it comes nearest at 6.28 eV, where ε is 0.23 + 3.9i across c and −0.25 + 3.9i along c."]}, "run_times": {"this_property": ["r²SCAN single point with independent-particle optics (20 atoms, 144 k-points, 72-point k-mesh for the optics, 324 bands, k·p interpolation between the k-points): 4.1 min on 4 vCPUs (Intel Xeon)."]}}